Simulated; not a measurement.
{"formula": "PbSe2", "space_group": "Pa-3", "property": "self-trapping of a carrier as a small polaron", "of": {"carrier": "electron"}, "method": {"name": "r²SCAN+rVV10 supercell at one k-point, searched from several distortions in PBEsol, with the carrier's self-interaction avoided by taking its energy from an orbital of the distorted, neutral cell and its forces from a run with a twentieth of it, and corrected for the cell's size", "program": "VASP 6.6.1, with our DFT code for the permittivities, and pydefect 0.10.1 for the correction", "known_error": "In 34 cases in oxides and halides, of which only three were free holes, it agreed with measurement on whether a carrier traps itself."}, "notes": ["The values leave out spin–orbit coupling.", "The remaining notes are on the crystal's structure and ground state.", "The ground state's two gaps alone don't show whether spin–orbit coupling has inverted the bands.", "Without spin–orbit coupling, the gap in r²SCAN+rVV10 of a compound of Pb, Bi or Po can be far wider than the real one, as it is in PbTe and Bi₂Te₃.", "With spin–orbit coupling a gap in r²SCAN+rVV10 is usually too narrow, unless the bands are inverted, so it needn't be nearer the real one than the gap without."], "caution": "Some of these results are doubtful; see the notes after them.", "structure": {"cell": {"a": 7.179}, "sites": [["Pb", "4a", 0, 0, 0], ["Se", "8c", 0.4048, 0.4048, 0.4048]], "relaxed_in": "r²SCAN+rVV10", "starting_structure": "a calculated one from the Open Quantum Materials Database"}, "values": {"trapping_energy_eV": null}, "ground_state": {"method": "r²SCAN+rVV10", "program": "our DFT code", "energy_above_hull_meV_per_atom": 67, "magnetic_order": "none"}, "notes_on_the_results": {"notes": ["The supercell has 48 atoms, and its images lie 12.4 Å apart. In that cell, at one mean-value k-point, away from Γ, VASP relaxed three starting distortions with PBEsol. In r²SCAN+rVV10, at that k-point, the undistorted cell's lowest empty orbital is 82% on Se and 18% on Pb, counting only what lies within spheres about the atoms, which would miss much of it if it is s-like. The electron's level is the energy of the lowest empty orbital of the distorted, neutral cell.", "Self-trapping energy: not settled, since from one starting structure its level reached the other band edge, which a semilocal gap puts too near, and the method can't follow it there.", "No starting structure that finished left the electron localised.", "The remaining notes are on the crystal's structure and ground state.", "Another structure of this formula, one from the Materials Project in space group I4/mcm, lies 37 meV per atom below the crystal."]}, "run_times": {"this_property": ["Our DFT code, r²SCAN single point, 2 runs (12 atoms): 8 s (32 k-points) and 10 s (108 k-points) on 4 vCPUs (AMD EPYC).", "Our DFT code, r²SCAN single point with band energies, 3 runs (12 atoms, 54 k-points): from 10 s (bands at 7 k-points) to 17 s (bands at 36 k-points) on 4 vCPUs (AMD EPYC), summing to 40 s.", "Our DFT code, r²SCAN DFPT Γ-point phonons, permittivity and Born charges with their ground state (12 atoms, 54 k-points, 6×6×6 k-mesh for the density and further k-points of its own for the field's response): 64 s on 16 vCPUs (AMD EPYC)."]}}